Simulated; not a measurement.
{"formula": "Ga2O3", "space_group": "C2/m", "property": "a dopant's or impurity's charge states, levels and formation energy", "of": {"defect": "V on Ga's site", "site": ["Ga", "4i", 0.3413, 0, 0.1856]}, "series": ["Guests on Ga's site in Ga2O3 (C2/m)", "V on Ga's site in different crystals"], "results": {"r²SCAN": {"method": {"name": "r²SCAN supercell at one k-point, searched from several starting structures in PBEsol, corrected for its size, and set against HSE06's band edges, with the energies of the states that are stable or nearly so from a larger supercell of 160 atoms", "program": "VASP 6.6.1 for the supercells and the alignment of the band edges, and our DFT code for the host's permittivities, gap in HSE06 and competing phases, with our own scripts for the search, the relaxations and the size correction", "known_error": "As it's run here, against 45 measured levels of 3d metals on a site (19 in Si or Ge), this method was 0.21 eV off on average, or 17% of the gap (101% at worst), and mostly too high, where guessing mid-gap is 24% off. Any that it didn't find in the gap (8) count as at its edge. That missed our pass mark, since it often mistook the change from one guest to another. As it's run here, 30 levels of 3d metals were 0.19 eV from measured ones on average, or 22% of their mean depth, and mostly too high. Any that it didn't find in the gap (1) count as at its edge. The tests of the method as it's run here weren't blind: the calculation, and our rules for which values count, were refined after results on those cases had been seen, though nothing was fitted to them. With earlier builds and no larger supercell, a blind test passed our mark on 28 levels of Ti to Cu, nearly all in tetrahedral semiconductors, whose depths were 0.18 eV from measured ones on average (21% of the mean depth), though both in gaps of over 3.5 eV were 0.8 eV too high. Formation energies were checked only for 8 interstitial 3d metals in Si, and were 0.43 eV (16%) from measured ones on average, and mostly too low.", "formation_energies": "They are VASP's, all lowered by 0.11 eV, which is our DFT code's difference from it on single points at a charge of +1, each with its own elements. That is because VASP's PAW files here are lighter."}, "values": {"host_band_gap_in_HSE06_eV": 4.2, "stable_charges": [2, 1, 0], "transition_levels": [{"charges": "+2/+1", "above_valence_band_eV": 1.43, "below_conduction_band_eV": 2.76}, {"charges": "+1/0", "above_valence_band_eV": 2.71, "below_conduction_band_eV": 1.48}], "formation_energy_with_fermi_level_at_valence_band_top_eV": {"+2": -4.06, "+1": -2.63, "0": 0.08, "-1": 4.75}, "formation_energy_with_fermi_level_in_mid_gap_eV": -0.53, "growth_for_these_energies": {"favours_the_defect": "most", "chemical_potentials_from_elements_at_0_K_eV": {"V": -2.14, "Ga": -0.69}, "in_equilibrium_with": ["solid V₂O₃ from the Materials Project"]}, "unpaired_electrons": {"+2": 0, "+1": 1, "0": 2}, "capture_of_a_carrier": {"charge_before": 0, "captures": "hole", "zero_phonon_line_eV": 2.71, "relaxation_energy_eV": 0.89, "mean_phonon_energy_meV": 78, "huang_rhys_factor": 11.3, "classical_barrier_to_nonradiative_capture_eV": 0.94, "emission_peak_if_radiative_eV": 1.82, "emission_width_at_300_K_eV": 0.65}}, "bader_charges": {"method": "Bader's partition of r²SCAN's density in our DFT code, on VASP's structures and spins, in units of e. They are usually much smaller than formal charges.", "by_the_cell's_charge": {"+2": {"guest": 2.39, "atom_that_it_replaces": 2.03, "nearest_neighbours": [{"element": "O", "count": 6, "mean_charge": -1.2, "in_the_perfect_crystal": -1.33}]}, "+1": {"guest": 2.23, "atom_that_it_replaces": 2.03, "nearest_neighbours": [{"element": "O", "count": 6, "mean_charge": -1.27, "in_the_perfect_crystal": -1.33}]}, "0": {"guest": 1.96, "atom_that_it_replaces": 2.03, "nearest_neighbours": [{"element": "O", "count": 6, "mean_charge": -1.32, "in_the_perfect_crystal": -1.33}]}}}, "second_code": {"method": "Our DFT code repeated the stable states in r²SCAN as single points on VASP's structures and spins, with its own PAW files and its own energies of the elements. It then searched each for a lower electronic state, with the spin free and the atoms held. The structures, the band edges, any change in a larger supercell and any hydrogen-like estimate are taken from the first calculation, so those aren't checked.", "levels_above_valence_band": {"(+2/+1)": {"VASP_eV": 1.43, "dft_eV": 1.48, "difference_as_percent_of_the_gap": 1.1}, "(+1/0)": {"VASP_eV": 2.71, "dft_eV": 2.74, "difference_as_percent_of_the_gap": 0.6}}, "formation_energy_from_the_elements_in_mid_gap": {"VASP_eV": -1.88, "dft_eV": -1.98, "difference_as_percent": -5.6}, "search_by_charge": {"+2": "It found no state more than 0.05 eV lower.", "+1": "It found no state more than 0.05 eV lower.", "0": "It found no state more than 0.05 eV lower."}}, "g0w0": {"method": "Our DFT code ran G₀W₀ from r²SCAN, without spin–orbit coupling, on the host's own cell, with a k-mesh of 5×3×5, and on the defect's closed shells, with the supercell's 80 sites and one k-point. A closed shell's quasiparticle gives the level with the atoms held, and our own code corrects that for the cell's size, taking its charge as a point. VASP's energy of the relaxation that follows is added where an electron leaves, and subtracted where one arrives. A level that takes several electrons at once is the mean of its steps. These levels weren't converged in the cell's size or checked against measurements, and a d or f level can depend strongly on the functional from which G₀W₀ starts.", "host's_gap_eV": 4.91, "levels": {"(+2/+1)": {"r²SCAN's_level_as_percent_of_HSE06's_gap": 34, "G₀W₀'s_level_above_its_valence_band_eV": 1.49, "as_percent_of_its_gap": 30, "steps": [{"from_charge": 2, "to_charge": 1, "G₀W₀'s_level_with_the_atoms_held_eV": 2.38, "r²SCAN's_relaxation_energy_eV": 0.89}]}}}}, "HSE06": {"method": {"name": "HSE06 supercell at one k-point, with the atoms relaxed from where r²SCAN left them after a search in PBEsol, and corrected for its size, with r²SCAN's changes of energy in a larger supercell of 160 atoms", "program": "Our DFT code, after the semilocal runs in VASP 6.6.1, with our own scripts for the search, the relaxations and the size correction", "known_error": "As it's run here, against 45 measured levels of 3d metals on a site (19 in Si or Ge), this method was 0.18 eV off on average, or 16% of the gap (101% at worst), where guessing mid-gap is 24% off. Any that it didn't find in the gap (7) count as at its edge. That missed our pass mark, since it often mistook the change from one guest to another. As it's run here, 30 levels of 3d metals were 0.18 eV from measured ones on average, or 21% of their mean depth. Any that it didn't find in the gap (5) count as at its edge. The tests of the method as it's run here weren't blind: the calculation, and our rules for which values count, were refined after results on those cases had been seen, though nothing was fitted to them."}, "values": {"host_band_gap_eV": 4.21, "stable_charges": [2, 1, 0], "transition_levels": [{"charges": "+2/+1", "above_valence_band_eV": 1.0, "below_conduction_band_eV": 3.2}, {"charges": "+1/0", "above_valence_band_eV": 2.36, "below_conduction_band_eV": 1.84}], "capture_of_a_carrier": {"charge_before": 0, "captures": "hole", "zero_phonon_line_eV": 2.36, "relaxation_energy_eV": 0.94, "mean_phonon_energy_meV": 78, "huang_rhys_factor": 12.1, "classical_barrier_to_nonradiative_capture_eV": 0.53, "emission_peak_if_radiative_eV": 1.42, "emission_width_at_300_K_eV": 0.67}}}, "DD-RSH-CAM": {"method": {"name": "DD-RSH-CAM supercell at one k-point, with the atoms relaxed from where r²SCAN left them after a search in PBEsol, and corrected for its size, with r²SCAN's changes of energy in a larger supercell of 160 atoms", "program": "Our DFT code, after the semilocal runs in VASP 6.6.1, with our own scripts for the search, the relaxations and the size correction", "known_error": "As it's run here, against 42 measured levels of 3d metals on a site (19 in Si or Ge), this method was 0.23 eV off on average, or 19% of the gap (89% at worst), where guessing mid-gap is 24% off. Any that it didn't find in the gap (7) count as at its edge. That missed our pass mark, since it often mistook the change from one guest to another. It gave no value for 3 more. As it's run here, 27 levels of 3d metals were 0.44 eV from measured ones on average, or 51% of their mean depth. We count that as a miss. Any that it didn't find in the gap (7) count as at its edge. It gave no value for 3 more, which may be the harder ones. The tests of the method as it's run here weren't blind: the calculation, and our rules for which values count, were refined after results on those cases had been seen, though nothing was fitted to them."}, "values": {"host_band_gap_eV": 5.72, "stable_charges": [2, 1, 0, -1], "transition_levels": [{"charges": "+2/+1", "above_valence_band_eV": 1.29, "below_conduction_band_eV": 4.44}, {"charges": "+1/0", "above_valence_band_eV": 2.77, "below_conduction_band_eV": 2.95}, {"charges": "0/-1", "above_valence_band_eV": 5.69, "below_conduction_band_eV": 0.03}], "capture_of_a_carrier": {"charge_before": 1, "captures": "electron", "zero_phonon_line_eV": 2.95, "relaxation_energy_eV": 1.16, "mean_phonon_energy_meV": 88, "huang_rhys_factor": 13.2, "classical_barrier_to_nonradiative_capture_eV": 0.69, "emission_peak_if_radiative_eV": 1.79, "emission_width_at_300_K_eV": 0.78}}}}, "agreement": "The functionals r²SCAN, HSE06 and DD-RSH-CAM agree that this defect can turn positive (a donor level), but not on whether it can also turn negative (an acceptor level): in r²SCAN and HSE06 it is stable at a charge of +2, +1 and 0; in DD-RSH-CAM at +2, +1, 0 and −1. A level counts here however deep it is, and needn't dope the crystal. Of the levels that can be compared, (+1/0) differs most: r²SCAN, HSE06 and DD-RSH-CAM put it 65%, 56% and 48% of the way up their gaps, and differ by 17% of the gap. These results aren't independent: the hybrids start from r²SCAN's structures and spins, or from each other's, and try no other charge, and r²SCAN takes HSE06's band edges.", "formation_energy_from_the_elements_in_mid_gap": {"about": "The guest comes from its element at 0 K, and any atom that it replaces returns to its own, so no compound limits their chemical potentials. The Fermi level is in the middle of HSE06's gap, and each method has its own lowest charge there. The elements have r²SCAN's structures and magnetic orders in each method, but for weak moments and moves worth under 0.05 eV, and any change that r²SCAN found in a larger supercell is added in each. Unless it's noted otherwise, the r²SCAN and rev-vdW-DF2 values are VASP's, shifted by our DFT code's difference from it on single points in r²SCAN. The HSE06 value comes from the same code and supercells as its levels, with no dispersion forces. The rev-vdW-DF2 value comes from single points in VASP on r²SCAN's structures and spins, at each charge within 0.5 eV of the lowest in r²SCAN. HSE06's and rev-vdW-DF2's formation energies haven't been checked against measurements. HSE06's value rests on elemental V, and a hybrid is poorly suited to a metal with partly filled d bands.", "r²SCAN": {"program": "VASP, shifted towards our DFT code", "charge": 1, "energy_eV": -1.98}, "HSE06": {"program": "our DFT code", "charge": 1, "energy_eV": -2.4, "by_charge_with_fermi_level_at_valence_band_top_eV": {"+2": -5.51, "+1": -4.51, "0": -2.15}}, "rev-vdW-DF2": {"program": "VASP, shifted towards our DFT code", "charge": 1, "energy_eV": -1.73}, "agreement": {"on_the_sign": "they agree", "spread_eV": 0.67, "spread_as_percent_of_the_mean_size": 33}}, "explaining_quantities": {"about": "These are for the first supercell, and the charges that came out stable, except those whose energy is only an estimate. Each functional relaxes from the last one's structure, and stops once it's predicted to gain under 8 meV more (16 in r²SCAN, after its first step), so distances may be a few hundredths of an Å off its own minimum, or still the last one's. One k-point can split bonds that should be equal, by as much as 6% for a soft centre in a narrow gap, and so a splitting of that size doesn't show a real distortion. A guest's move off its site may be false too. Orbitals are Kohn–Sham ones at the supercell's one k-point, which misses the band edges, and count from that functional's own valence-band top with no correction for the cell's charge, so they aren't transition levels. The nearest atoms needn't all be bonded.", "host_band_edges_on_r²SCAN's_structure_with_the_mean_potentials_aligned": {"r²SCAN": {"valence_band_top_eV": 0.0, "conduction_band_bottom_eV": 3.0}, "HSE06": {"valence_band_top_eV": -0.86, "conduction_band_bottom_eV": 3.34}}, "host_static_permittivity_in_r²SCAN_principal_values": [10.1, 10.5, 12.4], "r²SCAN": {"moments_and_shares": "within VASP's atomic spheres", "nearest_atoms_of_the_replaced_atom_Å": {"O": [1.94, 1.95, 1.95, 2.01, 2.07, 2.07]}, "by_charge": {"+2": {"nearest_atoms_Å": {"O": [1.77, 1.77, 1.85, 1.96, 2.07, 2.08]}, "guest_off_its_site_Å": 0.11, "largest_move_of_a_host_atom_Å": 0.15, "the_cell's_moment_μB": 0, "highest_filled_orbital": {"eV": -0.11, "percent_on_the_guest": 0}, "lowest_empty_orbital": {"eV": 1.34, "percent_on_the_guest": 80}}, "+1": {"nearest_atoms_Å": {"O": [1.87, 1.89, 1.89, 1.98, 2.08, 2.08]}, "guest_off_its_site_Å": 0.04, "largest_move_of_a_host_atom_Å": 0.08, "the_cell's_moment_μB": 1, "moment_on_the_guest_μB": 1.0, "highest_filled_orbital": {"eV": 0.91, "percent_on_the_guest": 80}, "lowest_empty_orbital": {"eV": 1.93, "percent_on_the_guest": 82}}, "0": {"nearest_atoms_Å": {"O": [1.95, 1.99, 1.99, 2.04, 2.1, 2.1]}, "guest_off_its_site_Å": 0.02, "largest_move_of_a_host_atom_Å": 0.04, "the_cell's_moment_μB": 2, "moment_on_the_guest_μB": 1.84, "highest_filled_orbital": {"eV": 2.21, "percent_on_the_guest": 85}, "lowest_empty_orbital": {"eV": 3.35, "percent_on_the_guest": 88}}}}, "HSE06": {"moments_and_shares": "Hirshfeld's and Voronoi's, in our DFT code", "nearest_atoms_of_the_replaced_atom_Å": {"O": [1.94, 1.94, 1.94, 2.01, 2.08, 2.08]}, "by_charge": {"+2": {"nearest_atoms_Å": {"O": [1.71, 1.71, 1.86, 1.91, 2.14, 2.15]}, "guest_off_its_site_Å": 0.17, "largest_move_of_a_host_atom_Å": 0.19, "the_cell's_moment_μB": 0, "highest_filled_orbital": {"eV": -0.11, "percent_on_the_guest": 0}, "lowest_empty_orbital": {"eV": 2.96, "percent_on_the_guest": 70}}, "+1": {"nearest_atoms_Å": {"O": [1.85, 1.87, 1.87, 1.96, 2.07, 2.07]}, "guest_off_its_site_Å": 0.03, "largest_move_of_a_host_atom_Å": 0.09, "the_cell's_moment_μB": 1, "moment_on_the_guest_μB": 0.94, "highest_filled_orbital": {"eV": 0.26, "percent_on_the_guest": 58}, "lowest_empty_orbital": {"eV": 3.61, "percent_on_the_guest": 75}}, "0": {"nearest_atoms_Å": {"O": [1.94, 1.98, 1.98, 2.03, 2.09, 2.09]}, "guest_off_its_site_Å": 0.03, "largest_move_of_a_host_atom_Å": 0.03, "the_cell's_moment_μB": 2, "moment_on_the_guest_μB": 1.8, "highest_filled_orbital": {"eV": 1.69, "percent_on_the_guest": 73}, "lowest_empty_orbital": {"eV": 5.12, "percent_on_the_guest": 8}}}}, "DD-RSH-CAM": {"moments_and_shares": "Hirshfeld's and Voronoi's, in our DFT code", "nearest_atoms_of_the_replaced_atom_Å": {"O": [1.94, 1.94, 1.94, 2.01, 2.08, 2.08]}, "by_charge": {"+2": {"nearest_atoms_Å": {"O": [1.68, 1.68, 1.87, 1.87, 2.17, 2.18]}, "guest_off_its_site_Å": 0.19, "largest_move_of_a_host_atom_Å": 0.22, "the_cell's_moment_μB": 0, "highest_filled_orbital": {"eV": -0.12, "percent_on_the_guest": 0}, "lowest_empty_orbital": {"eV": 4.88, "percent_on_the_guest": 70}}, "+1": {"nearest_atoms_Å": {"O": [1.85, 1.87, 1.87, 1.94, 2.06, 2.06]}, "guest_off_its_site_Å": 0.02, "largest_move_of_a_host_atom_Å": 0.1, "the_cell's_moment_μB": 1, "moment_on_the_guest_μB": 0.96, "highest_filled_orbital": {"eV": -0.08, "percent_on_the_guest": 0}, "lowest_empty_orbital": {"eV": 5.53, "percent_on_the_guest": 76}}, "0": {"nearest_atoms_Å": {"O": [1.95, 1.98, 1.98, 2.03, 2.09, 2.09]}, "guest_off_its_site_Å": 0.02, "largest_move_of_a_host_atom_Å": 0.04, "the_cell's_moment_μB": 2, "moment_on_the_guest_μB": 1.82, "highest_filled_orbital": {"eV": 0.71, "percent_on_the_guest": 57}, "lowest_empty_orbital": {"eV": 6.7, "percent_on_the_guest": 1}}, "-1": {"nearest_atoms_Å": {"O": [2.08, 2.1, 2.1, 2.12, 2.16, 2.17]}, "guest_off_its_site_Å": 0.04, "largest_move_of_a_host_atom_Å": 0.15, "the_cell's_moment_μB": 3, "moment_on_the_guest_μB": 2.68, "highest_filled_orbital": {"eV": 3.54, "percent_on_the_guest": 83}, "lowest_empty_orbital": {"eV": 6.77, "percent_on_the_guest": 0}}}}}, "structure": {"host": {"relaxed_in": "r²SCAN", "relaxed_by": "our DFT code", "cell": {"a": 12.256, "b": 3.04, "c": 5.809, "beta": 103.81}, "sites": [["Ga", "4i", 0.0905, 0, 0.2948], ["Ga", "4i", 0.3413, 0, 0.1856], ["O", "4i", 0.1642, 0, 0.6091], ["O", "4i", 0.1733, 0, 0.0635], ["O", "4i", 0.4963, 0, 0.7562]], "starting_structure": "a measured one from the Crystallography Open Database"}, "defect_in_r²SCAN": {"supercell_vectors_Å": [[7.517, 1.52, -5.638], [-6.128, 7.599, -0.002], [4.74, 7.599, 5.643]], "the_16_nearest_atoms_from_the_guest_by_charge_Å": {"+2": [["O", -0.29, -1.4, 1.05], ["O", -0.29, 1.39, 1.05], ["O", 1.84, 0.0, 0.19], ["O", -1.83, 0.0, -0.71], ["O", 0.17, 1.46, -1.46], ["O", 0.18, -1.46, -1.47], ["Ga", 0.01, -3.11, -0.18], ["Ga", 0.01, 3.11, -0.16], ["Ga", -1.72, 1.53, -2.2], ["Ga", -1.73, -1.54, -2.22], ["O", 1.13, 0.0, 3.1], ["Ga", 0.15, -1.52, 2.93], ["Ga", 0.14, 1.52, 2.94], ["Ga", -3.28, 0.0, 0.53], ["Ga", 2.92, 1.54, 0.5], ["Ga", 2.93, -1.55, 0.51]], "+1": [["O", 1.85, 0.0, 0.26], ["O", -0.33, -1.48, 1.13], ["O", -0.32, 1.48, 1.13], ["O", -1.86, 0.0, -0.67], ["O", 0.15, 1.52, -1.4], ["O", 0.15, -1.52, -1.41], ["Ga", -0.02, -3.07, -0.05], ["Ga", -0.02, 3.07, -0.04], ["Ga", -1.74, 1.54, -2.12], ["Ga", -1.74, -1.53, -2.13], ["Ga", 0.1, -1.52, 2.95], ["Ga", 0.09, 1.52, 2.95], ["Ga", -3.27, 0.0, 0.6], ["Ga", 2.89, 1.54, 0.59], ["Ga", 2.9, -1.54, 0.59], ["O", 1.09, 0.0, 3.18]], "0": [["O", 1.92, 0.0, 0.34], ["O", -0.38, -1.54, 1.19], ["O", -0.38, 1.55, 1.19], ["O", -1.92, 0.0, -0.7], ["O", 0.15, -1.56, -1.39], ["O", 0.15, 1.56, -1.39], ["Ga", -0.02, -3.05, 0.02], ["Ga", -0.02, 3.05, 0.01], ["Ga", -1.73, 1.53, -2.08], ["Ga", -1.74, -1.53, -2.08], ["Ga", -3.24, 0.0, 0.63], ["Ga", 0.1, 1.52, 2.96], ["Ga", 0.1, -1.53, 2.96], ["Ga", 2.9, 1.54, 0.63], ["Ga", 2.91, -1.53, 0.64], ["O", 1.1, 0.0, 3.24]]}}}, "notes": {"on all the methods": ["Charges from +2 to −2 were calculated, in a supercell of 80 atoms whose images lie 9.5 Å apart. There, at one mean-value k-point, away from Γ, VASP relaxed 78 defect structures with PBEsol, and then, with r²SCAN, the best at each charge that the defect held. A relaxation stops, often at its first step in the second functional, once it is predicted to gain under 4 meV more in the first or 8 meV in the second (16 after its first step), and that gain is counted. One that runs out of steps may have up to 50 meV left. The size correction (after Kumagai and Oba) uses a static permittivity of 10.1 to 12.5 by axis. Of the structures in PBEsol, 24 began from random distortions on the reported site, at charges of +2, +1, 0 and −1, and ten of these came to no usable end. Where PBEsol left other forms near the best there, the lowest few were relaxed in r²SCAN too. That stage found no clearly lower state that is counted. Each of two sites of Ga had its own search through the charges. The numbers here are for the site Ga2, on which the defect costs least in r²SCAN, to within 0.05 eV, at a charge of 0.", "The levels on the other site are only for information, and are from r²SCAN's energies in the first supercell, counted from HSE06's valence-band top. On Ga1 it costs 0.03 eV less in mid-gap, and has (+2/+1) at 2.24 eV; (+1/0) at 3.31 eV.", "Only the nearest neighbours are listed, so longer bonds may be left out.", "An element's sites are numbered in the order in which the structure lists them.", "Every value leaves out spin–orbit coupling, which in r²SCAN hardly changes the host's gap.", "The host was relaxed with its symmetry kept. On a coarser k-mesh that both codes took, VASP's gap with the supercell's PAW files differs from our DFT code's in HSE06 by −0.022 eV (−0.5%), and in DD-RSH-CAM by −0.020 eV (−0.4%).", "DD-RSH-CAM's share of exact exchange comes from the electronic permittivity in r²SCAN, and wasn't made self-consistent. Fitted to the screening in the random-phase approximation on r²SCAN's bands, its inverse range is 1.48 Å⁻¹.", "The search can still miss a lower structure. In 91 settled defects of a random sample, twelve further random starting structures at each charge that they held lowered the least energy at some Fermi level by over 0.1 eV in 11, in r²SCAN's first supercell. The median of those falls was 0.4 eV (17% of the gap), and the largest 1.9 eV. Counting unstable charges too, 27 of 424 states fell by over 0.1 eV. This record's values include no such further random structures.", "To scale any error here, 0.1 eV is 2.4% of this crystal's gap in HSE06. The tests and other runs of ours that the methods' notes cite mostly used earlier builds of the programs."], "on r²SCAN": ["Aligned by the mean electrostatic potential, HSE06's valence-band top lies 0.86 eV below r²SCAN's, and its conduction-band bottom 0.34 eV above r²SCAN's, whose gap is 3.00 eV with the supercell's settings. Unless it is said below, a deep level stays put while those edges move, so its depth changes by that edge's shift.", "With r²SCAN, VASP also relaxed the states that are stable or nearly so in a larger supercell, of 160 atoms whose images lie 12.2 Å apart, and corrected them likewise. That changed their energies by −0.02 eV at +2, −0.02 eV at +1 and −0.01 eV at 0. The results include those changes, while the structures and the relaxation that follows a capture are the first cell's. Any other charge takes the change of the nearest one that was repeated. Counting from the valence-band top, the first cell alone gave (+2/+1) at 1.43 eV; (+1/0) at 2.70 eV.", "No negative state was found to be stable in the gap (though the crossing (0/−1) lies only 0.47 eV inside the conduction band).", "At a charge of +2, it has 6 O at 1.77 to 2.08 Å, where Ga had 6 O at 1.94 to 2.08 Å. At a charge of +1, with one unpaired electron and 89% of the atoms' spin on one V, it has 6 O at 1.87 to 2.08 Å, where Ga had 6 O at 1.94 to 2.08 Å. At a charge of 0, with two unpaired electrons and 95% of the atoms' spin on one V, it has 6 O at 1.95 to 2.10 Å, where Ga had 6 O at 1.94 to 2.08 Å.", "At a charge of 0 the defect can capture a hole from the valence-band top, which frees 2.71 eV. The atoms then move, by 1.1 amu^½ Å in mass-weighted distance, and give 0.89 eV to phonons, so the emission peaks at 1.82 eV. Of that relaxation, 0.35 eV is the correction for the cell's size, mostly for the ions' polarisation beyond it. The motion and its forces are only those within the cell. By the forces that set off that motion, the phonons' mean energy is 78 meV, and so the Huang–Rhys factor is 11. That makes the band 0.62 eV wide at half its height in the cold, and 0.65 eV at 300 K. The two states' parabolas cross 0.94 eV up, which is the classical barrier to capture without light. Any error in HSE06's gap passes into these energies. Stiff modes rule the phonons' mean energy, so the Huang–Rhys factor is a lower bound. This isn't the light of a transition within V's own d or f shells, which wasn't calculated. The hole is taken from its band's edge, though by this method it first traps itself in this crystal, by 0.68 eV, which would lower the zero-phonon line by as much. In our tests of an earlier version of this method in GaN, emission peaks were 0.15 to 0.9 eV too low, or 4 to 26% of its gap.", "Where V has a partly filled d or f shell, its levels are less sure, since r²SCAN misplaces such a shell.", "No formation energy is given at a charge of −2, where the spin that lay lowest in PBEsol had some of its charge in a band, so that the one that was kept may be an excited state.", "O₂ is taken as no richer than at 1000 K and 1 bar, and all else is at 0 K. With the Fermi level less than 2.63 eV above the valence-band top its energy is below zero, so it would form until it had pushed the Fermi level back.", "HSE06 often makes so wide a gap too narrow, by a few tenths of an eV or, in the widest, by over 2 eV, so levels may lie further from one edge or both than is given, and one just inside the true gap may be missed. The edges' error also passes into the formation energies of charged states, and of those with a shallow or localised carrier.", "The chemical potentials rest on energies at 0 K in r²SCAN, by our DFT code, of the elements, the host and any competing phases, each relaxed within its symmetry and searched for lower magnetic states in small cells. Those phases were picked from lists of known and predicted crystals by earlier calculations and learned potentials' estimates, so one may have been missed. Unmeasured cells that seem to be only the host with a little of the guest weren't counted.", "The formation energy depends only on the difference between the two chemical potentials, and other pairs may give the same."], "on HSE06": ["Our DFT code then relaxed the perfect cell and six of the defect's structures in HSE06, on the same lattice. The perfect cell's atoms moved by up to 0.02 Å, which gained 0.03 eV, and the defect's structures were given the same moves beforehand. The valence-band top and the gap of 4.21 eV are HSE06's by our DFT code for the crystal's own cell, whose atoms were relaxed likewise, but on a k-mesh and with its symmetry kept. That widened the gap by 0.01 eV.", "At each structure's end our DFT code searched for a lower electronic state, with the net spin free. The atoms were held in that search, so it can miss a state that is lower only once they have moved. For the states that count it found none more than 0.03 eV lower.", "With r²SCAN, VASP also relaxed the states that are stable or nearly so in a larger supercell, of 160 atoms whose images lie 12.2 Å apart, and corrected them likewise. That changed their energies by −0.02 eV at +2, −0.02 eV at +1 and −0.01 eV at 0. HSE06 wasn't run in that cell, and its energies at those charges are given the same changes. Any other charge takes the change of the nearest one that was repeated.", "As the Fermi level rises through the gap, the defect's charge goes from +2 to +1, then 0. (+2/+1) lies 1.00 eV above the valence-band top and 3.20 eV below the conduction-band bottom. (+1/0) lies 2.36 eV above the valence-band top and 1.84 eV below the conduction-band bottom. No negative state was found to be stable in the gap.", "Counting from the valence-band top, the study from r²SCAN's energies, in HSE06's gap of 4.20 eV on r²SCAN's structure, has (+2/+1) at 1.43 eV; (+1/0) at 2.71 eV.", "At a charge of +2, it has 6 O at 1.71 to 2.15 Å, where Ga had 6 O at 1.94 to 2.08 Å. At a charge of +1, with one unpaired electron and 90% of the atoms' spin on one V, it has 6 O at 1.85 to 2.07 Å, where Ga had 6 O at 1.94 to 2.08 Å. At a charge of 0, with two unpaired electrons and 90% of the atoms' spin on one V, it has 6 O at 1.94 to 2.09 Å, where Ga had 6 O at 1.94 to 2.08 Å.", "In HSE06 some of the charge is in a band at a charge of −2, so that state is left out.", "The defect's own relaxation in HSE06 gained 0.11 eV at +2, 0.03 eV at +1, 0.01 eV at 0 and 0.09 eV at −1.", "At a charge of 0 the defect can capture a hole from the valence-band top, which frees 2.36 eV. The atoms then move, by 1.2 amu^½ Å in mass-weighted distance, and give 0.94 eV to phonons, so the emission peaks at 1.42 eV. Of that relaxation, 0.36 eV is the correction for the cell's size, mostly for the ions' polarisation beyond it. The motion and its forces are only those within the cell. By the forces that set off that motion, the phonons' mean energy is 78 meV, and so the Huang–Rhys factor is 12. That makes the band 0.64 eV wide at half its height in the cold, and 0.67 eV at 300 K. The two states' parabolas cross 0.53 eV up, which is the classical barrier to capture without light. Any error in HSE06's gap passes into these energies. Stiff modes rule the phonons' mean energy, so the Huang–Rhys factor is a lower bound. This isn't the light of a transition within V's own d or f shells, which wasn't calculated. This hybrid's light, as it's calculated here, wasn't checked against measurement.", "Where V has a partly filled d or f shell, its levels are less sure, since its starting structures and spins come from semilocal functionals, and a hybrid too can misplace such a shell.", "HSE06 often makes so wide a gap too narrow, by a few tenths of an eV or, in the widest, by over 2 eV, so levels may lie further from one edge or both than is given, and one just inside the true gap may be missed."], "on DD-RSH-CAM": ["Our DFT code then relaxed the perfect cell and six of the defect's structures in DD-RSH-CAM, on the same lattice. The perfect cell's atoms moved by up to 0.06 Å, which gained 0.18 eV, and the defect's structures were given the same moves beforehand. The valence-band top and the gap of 5.72 eV are DD-RSH-CAM's by our DFT code for the crystal's own cell, whose atoms were relaxed likewise, but on a k-mesh and with its symmetry kept. That widened the gap by 0.04 eV. DD-RSH-CAM's share of exact exchange falls from 100% at short range to 26% at long range, which is the inverse of the crystal's electronic permittivity, and is half way between at 0.3 Å.", "At each structure's end our DFT code searched for a lower electronic state, with the net spin free. The atoms were held in that search, so it can miss a state that is lower only once they have moved. For the states that count it found none more than 0.03 eV lower.", "With r²SCAN, VASP also relaxed the states that are stable or nearly so in a larger supercell, of 160 atoms whose images lie 12.2 Å apart, and corrected them likewise. That changed their energies by −0.02 eV at +2, −0.02 eV at +1 and −0.01 eV at 0. DD-RSH-CAM wasn't run in that cell, and its energies at those charges are given the same changes. Any other charge takes the change of the nearest one that was repeated.", "As the Fermi level rises through the gap, the defect's charge goes from +2 to +1, then 0, then −1. (+2/+1) lies 1.29 eV above the valence-band top and 4.44 eV below the conduction-band bottom. (+1/0) lies 2.77 eV above the valence-band top and 2.95 eV below the conduction-band bottom. (0/−1) lies 5.69 eV above the valence-band top and 0.03 eV below the conduction-band bottom.", "Counting from the valence-band top, the study from r²SCAN's energies, in HSE06's gap of 4.2 eV, has (+2/+1) at 1.43 eV; (+1/0) at 2.71 eV. That puts (+2/+1) 2.76 eV and (+1/0) 1.48 eV below HSE06's conduction-band bottom.", "At a charge of +2, it has 6 O at 1.68 to 2.18 Å, where Ga had 6 O at 1.93 to 2.08 Å. At a charge of +1, with one unpaired electron and 90% of the atoms' spin on one V, it has 6 O at 1.85 to 2.06 Å, where Ga had 6 O at 1.93 to 2.08 Å. At a charge of 0, with two unpaired electrons and 91% of the atoms' spin on one V, it has 6 O at 1.95 to 2.09 Å, where Ga had 6 O at 1.93 to 2.08 Å. At a charge of −1, with three unpaired electrons and 90% of the atoms' spin on one V, it has 6 O at 2.08 to 2.17 Å, where Ga had 6 O at 1.93 to 2.08 Å.", "In DD-RSH-CAM some of the charge is in a band at a charge of −2, so that state is left out.", "The defect's own relaxation in DD-RSH-CAM gained 0.21 eV at +2, 0.05 eV at +1, 0.01 eV at 0 and 0.14 eV at −1.", "At a charge of +1 the defect can capture an electron from the conduction-band bottom, which frees 2.95 eV. The atoms then move, by 1.3 amu^½ Å in mass-weighted distance, and give 1.16 eV to phonons, so the emission peaks at 1.79 eV. Of that relaxation, 0.38 eV is the correction for the cell's size, mostly for the ions' polarisation beyond it. The motion and its forces are only those within the cell. By the forces that set off that motion, the phonons' mean energy is 88 meV, and so the Huang–Rhys factor is 13. That makes the band 0.75 eV wide at half its height in the cold, and 0.78 eV at 300 K. The two states' parabolas cross 0.69 eV up, which is the classical barrier to capture without light. Any error in DD-RSH-CAM's gap passes into these energies. Stiff modes rule the phonons' mean energy, so the Huang–Rhys factor is a lower bound. This isn't the light of a transition within V's own d or f shells, which wasn't calculated. This hybrid's light, as it's calculated here, wasn't checked against measurement.", "Where V has a partly filled d or f shell, its levels are less sure, since its starting structures and spins come from semilocal functionals, and a hybrid too can misplace such a shell.", "The level (0/−1) lies so near the conduction-band bottom that the charge −1 may not be stable. In our tests on oxides of Zn, Cd or main-group metals, DD-RSH-CAM's gap was usually wider than the measured one, in nine of them by 0.7 eV on average. So this gap may be too wide, and levels may lie nearer one edge or both than is given."]}, "run_times": ["HSE06 single point, with a search for lower states, in our DFT code (80 atoms): 228 s on 8 vCPUs (AMD EPYC).", "HSE06 relaxation, with a search for lower states, in our DFT code (80 atoms): 163 s on 8 vCPUs (AMD EPYC).", "HSE06 band edges of the host in our DFT code (10 atoms): 18 s on 16 vCPUs (AMD EPYC).", "HSE06 relaxation of the host's own cell in our DFT code (10 atoms): 97 s on 8 vCPUs (Intel Xeon).", "HSE06 band edges of the host in our DFT code (10 atoms): 29 s on 8 vCPUs (AMD EPYC).", "HSE06 relaxation, with a search for lower states, in our DFT code, 6 runs (80 atoms): 21 to 40 s each on one H200.", "DD-RSH-CAM single point, with a search for lower states, in our DFT code (80 atoms): 378 s on 8 vCPUs (AMD EPYC).", "DD-RSH-CAM relaxation, with a search for lower states, in our DFT code (80 atoms): 300 s on 8 vCPUs (AMD EPYC).", "DD-RSH-CAM band edges of the host in our DFT code (10 atoms): 24 s on 16 vCPUs (AMD EPYC).", "DD-RSH-CAM relaxation of the host's own cell in our DFT code (10 atoms): 240 s on 8 vCPUs (Intel Xeon).", "DD-RSH-CAM band edges of the host in our DFT code (10 atoms): 210 s on 8 vCPUs (Intel Xeon).", "DD-RSH-CAM relaxation, with a search for lower states, in our DFT code, 4 runs (80 atoms): 36 to 58 s each on one H200.", "DD-RSH-CAM relaxation, with a search for lower states, in our DFT code, 2 runs (80 atoms): 38 to 51 s each on one H100.", "HSE06 single point, with a search for lower states, in our DFT code (80 atoms): 24 s on one H200.", "DD-RSH-CAM single point, with a search for lower states, in our DFT code (80 atoms): 51 s on one H100.", "HSE06 single point of a reference in our DFT code, 2 runs (1 to 4 atoms): 21 to 37 s each on 8 vCPUs (AMD EPYC).", "r²SCAN single point, with a search for lower states, in our DFT code, 4 runs (80 atoms): 55 to 137 s each on 8 vCPUs (AMD EPYC, Intel Xeon).", "r²SCAN single point of a reference in our DFT code, 2 runs (1 to 4 atoms): 3 to 4 s each on 8 vCPUs (AMD EPYC).", "G₀W₀ of the host in our DFT code (10 atoms): 16 s on 16 vCPUs (AMD EPYC).", "G₀W₀ of a doped supercell in our DFT code (80 atoms): 70 s on 16 vCPUs (AMD EPYC)."]}